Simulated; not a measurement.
{"formula": "Sr3Mn2N4", "space_group": "Pnna", "property": "magnetic ordering temperature, exchange couplings and magnons", "method": {"name": "r²SCAN linear response, with a classical Monte Carlo", "program": "The DFT code and UppASD 6.0.2"}, "notes": ["The spins are turned slightly, with all the electrons free to relax, and the energy is mapped on E = −Σ J e·e over pairs of unit vectors, so a positive J favours parallel spins.", "The Curie–Weiss temperature is much rougher than an ordering temperature, and can have the wrong sign where couplings compete.", "A coupling's neighbours are the number of such pairs that an atom of its first site has, on average.", "An element's sites are numbered as they come in the structure.", "The remaining notes are on the crystal's structure and ground state.", "r²SCAN can choose the wrong magnetic order, or give one to a crystal that really has none."], "caution": "Some of these results are doubtful; see the notes after them.", "values": {"neel_temperature_K": null, "mean_field_temperature_K": 756, "curie_weiss_temperature_K": -783, "model_keeps_the_order": true, "magnon_bandwidth_meV": 154, "mean_spins_with_what_they_induce_μB": {"Mn1": 2.08, "Mn2": 4.01}, "chief_couplings": [{"pair": "Mn1–Mn2", "distance_Å": 2.6, "neighbours": 2, "spins": "opposed", "J_meV": -101.2}, {"pair": "Mn1–Mn2", "distance_Å": 5.72, "neighbours": 2, "spins": "half opposed", "J_meV": -2.7}, {"pair": "Mn1–Mn1", "distance_Å": 5.02, "neighbours": 2, "spins": "parallel", "J_meV": -9.9}, {"pair": "Mn2–Mn2", "distance_Å": 5.2, "neighbours": 2, "spins": "parallel", "J_meV": -3.8}]}, "structure": {"cell": {"a": 5.852, "b": 10.029, "c": 9.561}, "sites": [["Sr", "4c", 0.25, 0, 0.0993], ["Sr", "8e", 0.1075, 0.1581, 0.4151], ["Mn", "4c", 0.25, 0, 0.7659], ["Mn", "4d", 0.6323, 0.25, 0.25], ["N", "8e", 0.0138, 0.0818, 0.666], ["N", "8e", 0.1397, 0.6382, 0.6304]], "relaxed_in": "r²SCAN", "starting_structure": "a calculated one from the Materials Project"}, "ground_state": {"method": "r²SCAN", "program": "dft", "energy_above_hull_meV_per_atom": 9, "magnetic_order": "antiferromagnetic"}, "notes_on_the_results": {"notes": ["In this calculation it is an insulator.", "All of one atom's couplings add up to: Mn1 +181, Mn2 +209 meV. In such a sum each counts as positive where it favours this order. The model fades them out between 7 and 14 Å, and each sum is of the faded ones, though the chief couplings are given whole. In the model, parallel spins lie 216 meV per spin above this order, with the structure held.", "This order isn't quite stable in the model, but cooling it in UppASD finds nothing that is lower by a thousandth of its energy.", "In a classical Monte Carlo (UppASD) it orders at 138 K, against 756 K in mean field. Its couplings of over a twentieth of the strongest join the spins only into chains. The Monte Carlo's figure then rests on what little holds the order together, and on the shape of the sample that was simulated, so it isn't given as a value. Whether and where the real crystal orders would also depend on quantum fluctuations and on the anisotropy, which is left out.", "The magnons are from linear spin-wave theory without anisotropy, and the lowest branch's long waves travel at up to 23 km/s. Another branch, with little or no gap, reaches 27 km/s, by the same theory in our own scripts. The second is taken as the magnons' speed. But the long waves depend too much on distant couplings for that to be given as a value.", "The response is on a k-mesh of 36 points, with a smearing of 0.05 eV.", "With the same couplings, quantum spins that all had one S would have mean-field and Curie–Weiss temperatures (S + 1)/S times as large as these classical ones. But the model's moments differ in size, and if the real spins do too, no such factor holds.", "For Cr, Mn, Fe and Ni, r²SCAN's couplings are usually too strong (judging by Alaei et al., arXiv:2504.15764). Classical spins order too low, which partly hides that in the temperature.", "The remaining notes are on the crystal's structure and ground state.", "Without a U, the gap in r²SCAN of a compound with moments on an open d shell can be several times too narrow."]}, "run_times": {"this_property": ["r²SCAN single point (72 atoms, 16 k-points, spin-polarised, light settings): 22 s on 16 vCPUs (AMD EPYC).", "r²SCAN single point with exchange couplings (72 atoms, 36 k-points, spin-polarised): 3.8 min on 60 vCPUs (Intel Xeon).", "UppASD, classical Heisenberg Monte Carlo temperature scan with the model's ground state and spin waves (16 spins and 1,272 couplings per cell, supercells of some thousands of spins): 4.9 min on 2 vCPUs (AMD EPYC).", "Together these used 4.0 vCPU-hours."]}}